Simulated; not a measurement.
{"formula": "TlCaZrF7", "space_group": "Cmcm", "property": "relaxed structure and formation energy", "method": {"name": "r²SCAN", "program": "our DFT code", "known_error": "On oxides and halides in our tests, it missed measured formation enthalpies by 0.07 eV per atom and volumes by 1% on average. Its competing phases and elements may have used any of our builds. Put on one zero, their energies agreed within 0.13 meV per atom in nine of ten, but about one magnetic run in fifty ended in another state."}, "notes": ["A learned potential took the relaxation's first steps, and DFT finished it. No distortion of lower symmetry was looked for, except any that an order of spins or orbitals brings, so the crystal may be unstable against one.", "The values with spin–orbit coupling rest on a further run, with no atom moved. All the others leave it out. In our tests on six compounds, our DFT code and VASP differed by 0.01 eV per atom on average in the coupling's effect on the formation energy.", "The hull is built from a list of measured and predicted phases of these elements, in the same method. Most of those were relaxed by a learned potential and then loosely by DFT, which in a few left the potential's cell as it was.", "In our tests the cohesive energies of 22 transition metals missed by 0.4 eV per atom on average, and a compound carries its elements' errors in proportion.", "Without spin–orbit coupling, which lowers free atoms of Tl, Pb, Bi and Po, the cohesive energy is too high.", "A label such as F1 counts that element's sites, in the structure's order.", "Our list of phases has no other structure of this formula, so none was compared.", "The relaxed crystal is itself among the listed phases, one from the Materials Project.", "The gap of a halide in r²SCAN is typically 25 to 35% too narrow, by our tests.", "With spin–orbit coupling a gap in r²SCAN is usually too narrow, so it needn't be nearer the real one than the gap without."], "values": {"formation_energy_eV_per_atom": -3.72, "energy_above_hull_meV_per_atom": 2, "cohesive_energy_eV_per_atom": 5.32, "band_gap_eV": 5.93, "gap_is_direct": false, "least_direct_gap_eV": 6.01, "density_g_per_cm3": 4.76, "volume_Å3_per_atom": 16.35, "magnetic_order": "none", "formation_energy_with_spin_orbit_eV_per_atom": -3.7, "band_gap_with_spin_orbit_eV": 5.61, "least_direct_gap_with_spin_orbit_eV": 5.68, "dimensions_of_bonding": 3, "is_polar": false, "nearest_neighbours_Å": {"Zr–F": 2.02, "Ca–F": 2.25, "Tl–F": 2.96}, "neighbours": {"Tl": "10 F (4 at 2.96, 4 at 3.02 and 2 at 3.28 Å)", "Ca": "7 F (3 at 2.25, 2 at 2.28 and 2 at 2.33 Å) [CaF₇ pentagonal bipyramid]", "Zr": "7 F at 2.02 to 2.11 Å [ZrF₇ pentagonal bipyramid]", "F1": "1 Zr at 2.04 Å and 1 Ca at 2.25 Å", "F2": "1 Zr at 2.02 Å, 1 Ca at 2.25 Å and 1 Tl at 3.28 Å", "F3 and F4": "1 Zr at 2.10 to 2.11 Å, 1 Ca at 2.28 to 2.33 Å and 2 Tl at 2.96 to 3.02 Å"}, "shortest_distances_of_other_pairs_Å": {"Ca–Zr": 3.67}, "lowest_mixture_of_other_formulas": [{"formula": "Ca5Zr3F22", "space_group": "P2_12_12", "share_of_atoms": 0.5, "formation_energy_eV_per_atom": -4.177, "structure_is_from": "the Materials Project"}, {"formula": "Tl2ZrF6", "space_group": "C2/c", "share_of_atoms": 0.45, "formation_energy_eV_per_atom": -3.16, "structure_is_by_analogy": true}, {"formula": "CaF2", "space_group": "Fm-3m", "share_of_atoms": 0.05, "formation_energy_eV_per_atom": -4.245, "structure_is_from": "the Materials Project"}], "energy_above_that_mixture_meV_per_atom": 2}, "structure": {"cell": {"a": 6.894, "b": 11.119, "c": 8.531}, "sites": [["Tl", "4a", 0, 0, 0], ["Ca", "4c", 0, 0.3096, 0.25], ["Zr", "4c", 0, 0.6951, 0.25], ["F", "4c", 0, 0.5119, 0.25], ["F", "8f", 0, 0.295, 0.5133], ["F", "8g", 0.1758, 0.8504, 0.25], ["F", "8g", 0.2066, 0.1432, 0.25]], "relaxed_in": "r²SCAN", "before_relaxation": {"source": "a calculated one from the Materials Project", "space_group": "Cmcm", "cell": {"a": 7.008, "b": 11.336, "c": 8.651}, "sites": [["Tl", "4a", 0, 0, 0], ["Ca", "4c", 0, 0.3088, 0.25], ["Zr", "4c", 0, 0.6926, 0.25], ["F", "4c", 0, 0.5102, 0.25], ["F", "8f", 0, 0.2989, 0.5132], ["F", "8g", 0.1754, 0.8471, 0.25], ["F", "8g", 0.2066, 0.142, 0.25]]}}, "notes_on_the_results": {"notes": ["Through its 10 F, Tl shares faces with 2 Tl, 2 Ca and 2 Zr, and corners with 4 Ca and 4 Zr. Through its 7 F, Ca shares faces with 2 Tl, edges with 2 Zr, and corners with 4 Tl and 3 Zr. Through its 7 F, Zr shares faces with 2 Tl, edges with 2 Ca, and corners with 4 Tl and 3 Ca.", "The formation energy is relative to hcp Tl, fcc Ca, ω-Zr (lower in r²SCAN than its usual form) and F₂ molecules.", "No moments survive from a start with parallel spins.", "The band gap is indirect, from the zone-boundary point k = (0, 1, 0) to the zone-boundary point k = (0.5, 0.5, 0). The least direct gap lies at the zone-boundary point k = (0.5, 0.5, 0). Here k is in the reciprocal axes of the conventional cell."]}, "run_times": {"relaxation_and_ground_state": ["The learned potential PET-MAD, first guess at the structure, which DFT may not use (20 atoms): 13 s on 4 vCPUs (AMD EPYC).", "Our DFT code, r²SCAN single point, 2 runs (20 atoms): 10 s (3×3×3 k-mesh) and 24 s (36 k-points, spin-polarised) on 4 vCPUs (Intel Xeon).", "Our DFT code, r²SCAN relaxation (20 atoms, 36 k-points, 6 steps): 16 s on 4 vCPUs (AMD EPYC 9R45).", "Our DFT code, r²SCAN relaxation (20 atoms, 144 k-points, 2 steps): 10 s on 16 vCPUs (Intel Xeon).", "Our DFT code, r²SCAN single point with band energies, 3 runs (20 atoms, 36 k-points): from 10 s (bands at 19 k-points) to 23 s (bands at 48 k-points) on 4 vCPUs, summing to 44 s.", "Our DFT code, r²SCAN+SOC single point with band energies (20 atoms, 3×3×3 k-mesh, bands at 11 k-points): 17 s on 4 vCPUs (AMD EPYC 9R45).", "Our DFT code, r²SCAN+SOC single point with band energies (20 atoms, 3×3×3 k-mesh, with a search for the band edges over many further k-points): 16 s on 16 vCPUs (Intel Xeon).", "Together these used 15 vCPU-minutes."]}}